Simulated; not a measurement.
{"formula": "C8H13NO7", "space_group": "P-1", "property": "Bader charges", "method": {"name": "r²SCAN+rVV10, with Bader's analysis of the density", "program": "our DFT code", "known_error": "In our tests on over 100 crystals, our DFT code's and VASP's mean charges of an element differed by 0.01 e in the median, and by about 0.3 e at most, in perchlorates, where our DFT code's match a calculation with all the electrons."}, "notes": ["Sites are numbered by element in the order of the structure's list, and are given only where an element's atoms differ by 0.05 e or more.", "A Bader charge is not an oxidation state: in a salt it's usually smaller, and in an alloy it also counts how the atoms share the space.", "Our own script averages the atoms' charges, and gives any maximum of the density on a bond between two like atoms of a non-metal or metalloid to those atoms.", "The remaining notes are on the crystal's structure and ground state.", "In a crystal of molecules, the gap in r²SCAN+rVV10 was typically 35 to 45% narrower than by G₀W₀ in our tests."], "values": {"mean_charges_e": {"C": 0.73, "H": 0.3, "O": -1.24, "N": -1.14}, "charges_of_unlike_sites_e": {"C1": -0.03, "C2": 1.72, "C3": 0.54, "C4": 0.29, "C5": 1.69, "C6": -0.03, "C7": 1.71, "C8": -0.04, "H1": 0.02, "H2": 0.03, "H3": 0.51, "H4": 0.65, "H5": 0.05, "H6": 0.52, "H7": 0.11, "H8": 0.51, "H9": 0.66, "H10": 0.64, "H11": 0.09, "H12": 0.05, "H13": 0.12, "O1": -1.25, "O2": -1.25, "O3": -1.25, "O4": -1.18, "O5": -1.24, "O6": -1.24, "O7": -1.25}, "mean_basin_volumes_Å3": {"C": 7.4, "H": 4.1, "O": 15.7, "N": 11.8}}, "structure": {"cell": {"a": 5.772, "b": 8.188, "c": 10.567, "alpha": 97.11, "beta": 105.73, "gamma": 90.84}, "sites": [["C", "2i", 0.0087, 0.2245, 0.0651], ["C", "2i", 0.1014, 0.8115, 0.5519], ["C", "2i", 0.2506, 0.3186, 0.1029], ["C", "2i", 0.2966, 0.4308, 0.2346], ["C", "2i", 0.3608, 0.1172, 0.7739], ["C", "2i", 0.3564, 0.877, 0.5929], ["C", "2i", 0.4367, 0.5179, 0.7049], ["C", "2i", 0.4623, 0.0034, 0.6847], ["H", "2i", 0.0011, 0.8529, 0.8594], ["H", "2i", 0.0144, 0.854, 0.0289], ["H", "2i", -0.0056, 0.5607, 0.1447], ["H", "2i", 0.0455, -0.0028, 0.6955], ["H", "2i", 0.1396, 0.6931, 0.9448], ["H", "2i", 0.1248, 0.6315, 0.3055], ["H", "2i", 0.2351, 0.3671, 0.3057], ["H", "2i", 0.2556, 0.6693, 0.1864], ["H", "2i", 0.2191, 0.3644, 0.5736], ["H", "2i", 0.3696, 0.3645, 0.953], ["H", "2i", 0.3472, 0.9699, 0.3016], ["H", "2i", 0.3966, 0.2331, 0.1148], ["H", "2i", 0.4685, 0.8108, 0.5384], ["O", "2i", 0.0473, 0.6926, 0.4602], ["O", "2i", 0.0525, 0.1257, 0.3927], ["O", "2i", 0.1355, 0.1027, 0.77], ["O", "2i", 0.2679, 0.4198, 0.0043], ["O", "2i", 0.2776, 0.5842, 0.7441], ["O", "2i", 0.4006, 0.3974, 0.6057], ["O", "2i", 0.4979, 0.2262, 0.8516], ["N", "2i", 0.1573, 0.5829, 0.2172]], "relaxed_in": "r²SCAN+rVV10", "starting_structure": "a measured one from the Crystallography Open Database"}, "ground_state": {"method": "r²SCAN+rVV10", "program": "our DFT code", "energy_above_hull_meV_per_atom": 161, "magnetic_order": "none"}, "run_times": {"this_property": ["Our DFT code, r²SCAN+rVV10 single point with Bader charges (58 atoms, 84 k-points): 35 s on 16 vCPUs (AMD EPYC)."]}}